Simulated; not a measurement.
{"title": "Diffusion of Bi through AuAl₂, by Al vacancies", "series": ["Bi in intermetallic compounds, on a host atom's site", "Guests in AuAl₂, on the Al site"], "method": "Plane-wave PAW DFT in our DFT code, in a neutral periodic cell of the ideal crystal, of fixed size, at 0 K, with no zero-point energy or spin–orbit coupling. The learned potential PET-MAD-S 1.6 proposed starting structures, and gives none of the values. r²SCAN relaxed them with quicker settings: a 2×2×2 k-mesh, a smearing of 0.2 eV, coarser grids, larger cores for a host's late metals, and plane waves that fade out around 390 eV. r²SCAN's energies are single points at those structures, on a 6×6×6 mesh (interpolated from a coarser one) with that cutoff at 450 eV and a search for lower electronic and magnetic states, and are extrapolated from a smearing of 0.1 eV to none. PBEsol, RPBE and optB86b-vdW gave single points on the coarse mesh, with spin only where r²SCAN has moments and with those structures stretched to each one's own lattice, and take r²SCAN's correction for the mesh.", "search": "The potential found 12 forms and tried 51 paths between them. r²SCAN then made 13 relaxations, screened the saddles that could matter by single points, and made 2 climbing-image elastic bands, from bent starts. No saddle's vibrations were calculated. The search allows one vacancy, within 5.5 Å of the guest, and at most one host atom on a wrong site, so it leaves out clusters of vacancies. This is diffusion through the perfect lattice, while in a real film grain boundaries are often much faster.", "definitions": "The migration barrier is the highest saddle of the lowest path found on which the guest can travel without end, over the defect's lowest form. The pair has to travel as a whole, so the vacancy must also get round the guest, or leave it and come back. A binding energy is positive where the two attract. The activation energies are the highest saddle over the lone guest on its site, with and without the cost of making the vacancy, and hold at low temperature while few guests are paired. But where a vacancy costs less than the binding energy, most guests on these sites are paired in equilibrium, so the one with equilibrium vacancies counts from the pair, and equals the migration barrier. Clusters aren't allowed for. A guest that prefers another sort of site has to pay that difference too. A removed host atom goes to a reservoir at either of two limits. Each is where the host meets that pure element (face-centred cubic Au; face-centred cubic Al) or, if that comes first, where the other element's vacancies cost nothing. Each method has its own limits, which are named as in r²SCAN. These are outer bounds, which ignore antisites, the host's other compounds and any that the guest would form. A relaxation volume is by how much the defect would swell a free crystal, and directions are on the conventional cell's three axes.", "known_errors": "Against measurements, the main method's activation energies with equilibrium vacancies, taken at a pure element's chemical potential or midway between the two and not at these records' narrower limits, were 51% off on average (2.25 eV, and at worst 101% too high, for Mo in MoSi₂) for 10 cases in TiC, ZrC, NbC, NiAl, MoSi₂, TiSi₂, CoSi₂ and TiN, and 9 were too high. That misses our mark for the values. The other functionals erred alike. The cell's size and the search's limits explain a part. The rest, which wasn't tested, is probably that real samples are off stoichiometry, and diffuse by clusters of defects or along boundaries. So diffusion in a real film may be many decades faster. The barrier wasn't checked apart from the other terms. In tests, a final mesh 1.6 times as dense moved 9 barriers by 0.01 eV on average (0.4% of their size, and 0.03 eV at most), and 21 vacancies' formation energies by 0.03 eV on average (1.4% of their size, and 0.13 eV at most). Cells of twice the size moved 14 barriers by 0.09 eV on average (3.0% of their size, and 0.39 eV at most), and 12 vacancies' formation energies by 0.07 eV on average (2.3% of their size, and 0.29 eV at most). VASP in our DFT code's place moved 7 barriers by 0.01 eV on average (0.3% of their size, and 0.02 eV at most), and 4 vacancies' formation energies by 0.01 eV on average (0.3% of their size, and 0.02 eV at most). The search can miss a lower path or form. Of 53 routes that a test searched again, twice as hard and with other potentials, 4 ended with a saddle or a resting form over 0.1 eV lower, and 2 with one that much higher, by up to 23% of the barrier. Binding energies are less sure in proportion. The denser mesh moved 7 of them by 0.03 eV on average (9% of their size, and 0.06 eV at most), and the larger cells moved 10 by 0.04 eV (10%, and 0.14 eV at most).", "doubts": ["Some of these results are doubtful; see the notes after them."], "host": {"name": "AuAl₂", "structure": "fluorite", "space_group": "Fm-3m (225)", "r²SCAN lattice constants, Å": [6.012, 6.012, 6.012], "r²SCAN bulk modulus, GPa": 118, "supercell": "96 sites, at least 12.02 Å from their images", "formation energy, eV per atom": {"r²SCAN": -0.48, "PBEsol": -0.45, "RPBE": -0.42, "optB86b-vdW": -0.44}, "r²SCAN mean Bader charges, e": {"Au": -3.81, "Al": 1.9}, "r²SCAN chemical potentials, in eV from the pure elements'": {"Au-rich": {"Au": 0.0, "Al": -0.73}, "Al-rich": {"Au": -1.45, "Al": 0.0}}}, "values": {"migration barrier, eV": {"r²SCAN": 1.15, "PBEsol": 1.0, "RPBE": 0.91, "optB86b-vdW": 0.95}, "vacancy's formation energy, eV": {"against pure Al": {"r²SCAN": 1.9, "PBEsol": 1.92, "RPBE": 1.49, "optB86b-vdW": 1.74}, "Au-rich": {"r²SCAN": 1.18, "PBEsol": 1.24, "RPBE": 0.86, "optB86b-vdW": 1.08}, "Al-rich": {"r²SCAN": 1.9, "PBEsol": 1.92, "RPBE": 1.49, "optB86b-vdW": 1.74}}, "activation energy with equilibrium vacancies, eV": {"Au-rich": {"r²SCAN": 1.7, "PBEsol": 1.58, "RPBE": 1.11, "optB86b-vdW": 1.37}, "Al-rich": {"r²SCAN": 2.42, "PBEsol": 2.26, "RPBE": 1.74, "optB86b-vdW": 2.03}}, "binding energy of the lowest pair, eV": {"r²SCAN": 0.63, "PBEsol": 0.66, "RPBE": 0.66, "optB86b-vdW": 0.66}, "activation energy at a fixed concentration of vacancies, eV": {"r²SCAN": 0.52, "PBEsol": 0.34, "RPBE": 0.25, "optB86b-vdW": 0.29}, "r²SCAN binding energy of a pair 5.21 Å apart, partly with the quicker settings, eV": 0.11, "the path's highest hop that moves the guest": {"in which": "the guest moves 2.55 Å", "its top over the lowest pair, eV": {"r²SCAN": 0.94, "PBEsol": 0.76, "RPBE": 0.69, "optB86b-vdW": 0.68}}, "directions": "That barrier is for travel in all three dimensions.", "agreement": "r²SCAN, PBEsol, RPBE and optB86b-vdW put the migration barrier from 0.91 to 1.15 eV, a spread of 21% of r²SCAN's value."}, "rates": {"about": "Each is log₁₀ of a rate in s⁻¹, as ν exp(−E/kT) with that functional's energy. ν is 4.9 THz, the frequency in a sine-shaped well of the limiting hop's r²SCAN height, length and mass. That leaves out the entropy and the number of equivalent hops, which can add two or more decades, and an error of 0.1 eV is 0.75 decades at 400 °C.", "one pair's passages over the highest saddle": {"100 °C": {"r²SCAN": -2.8, "PBEsol": -0.8, "RPBE": 0.3, "optB86b-vdW": -0.2}, "400 °C": {"r²SCAN": 4.1, "PBEsol": 5.2, "RPBE": 5.8, "optB86b-vdW": 5.5}, "800 °C": {"r²SCAN": 7.3, "PBEsol": 8.0, "RPBE": 8.4, "optB86b-vdW": 8.2}}}, "the lowest form, in r²SCAN": {"form": "The guest is on a site of Al, 0.23 Å from its centre. Empty site: Al (2.8 Å from the guest).", "guest's nearest atoms' distances, Å": {"Au": [2.75, 2.75, 2.83, 2.83], "Al": [3.11, 3.11, 3.11, 3.11, 3.28]}, "guest's Bader charge, e": 0.24, "guest's Bader volume, Å³": 26.7, "guest's moment, μB": 0.0, "relaxation volume, Å³": 11.4, "atoms around the guest (x y z from it, Å)": "Au 1.69 -1.36 -1.69; Au -1.69 -1.36 1.69; Au -1.56 1.77 -1.56; Au 1.56 1.77 1.56; Al -3.10 0.23 0.02; Al 0.02 0.23 -3.10; Al -0.02 0.23 3.10; Al 3.10 0.23 -0.02; Al 0.00 3.28 0.00"}, "the highest saddle, in r²SCAN": {"on a hop in which": "an atom of Al moves 3.0 Å", "that atom's nearest atoms' distances, Å": {"Au": [2.44, 2.47, 3.11], "Al": [2.91, 2.93, 2.94, 3.06]}, "guest's nearest atoms' distances, Å": {"Au": [2.75, 2.76, 2.83, 2.84], "Al": [3.11, 3.12, 3.13, 3.13, 3.24]}, "guest's Bader charge, e": 0.25, "guest's Bader volume, Å³": 26.5, "guest's moment, μB": 0.0, "relaxation volume, Å³": 14.5, "atoms around the guest (x y z from it, Å)": "Au -1.35 1.69 -1.71; Au -1.26 -1.69 1.78; Au 1.77 -1.56 -1.56; Au 1.78 1.58 1.55; Al 0.22 3.10 -0.02; Al 0.20 -3.12 0.03; Al 0.22 0.02 -3.12; Al 0.28 0.01 3.12; Al 3.24 0.01 -0.01"}, "path": {"about": "Energies here are r²SCAN's with the quicker settings, over form A, which is the lowest with the final ones. These hops can be repeated without end, and each round advances the guest by 2.13 Å along [1 -1 0] on average.", "forms": {"A": {"energy, eV": 0.0, "form": "The guest is on a site of Al, 0.23 Å from its centre. Empty site: Al (2.8 Å from the guest)."}, "B": {"energy, eV": 0.54, "form": "The guest is on a site of Al, 0.04 Å from its centre. Empty site: Al (4.2 Å from the guest)."}}, "hops": [{"from": "A", "to": "B", "in which": "an atom of Al moves 3.0 Å", "top, eV": 1.2}, {"from": "B", "to": "A", "in which": "an atom of Al moves 3.0 Å", "top, eV": 1.2}, {"from": "A", "to": "A", "in which": "the guest moves 2.55 Å", "top, eV": 0.99}]}, "notes_on_the_results": {"doubts": ["A host atom's hop limits the path, and atoms can take wrong sites well under its top. Cycles with two host atoms on wrong sites weren't tried, so the barrier is an upper bound."]}, "run_times": ["r²SCAN relaxation of the perfect supercell, in our DFT code (96 atoms): 43 s on 16 vCPUs (AMD EPYC).", "r²SCAN single points at the full cutoff, on the fine mesh with a search for lower electronic states, and on the coarse mesh, in our DFT code, 6 runs (95 to 96 atoms): 23 to 29 s each on one H100.", "single points in PBEsol, RPBE, optB86b-vdW, in our DFT code, 4 runs (95 to 96 atoms): 11 to 16 s each on one H100.", "relaxations of a reference crystal or molecule in each functional, in our DFT code, 8 runs (1 to 6 atoms): 5 to 60 s each on 8 vCPUs (AMD EPYC, Intel Xeon).", "a search for forms and paths with the learned potential PET-MAD-S 1.6, which only proposes structures (95 atoms): 878 s on 8 vCPUs (AMD EPYC).", "a stretch of the search for the lowest path, which is many r²SCAN relaxations and elastic bands, in our DFT code (95 atoms): 80 s on one H100.", "a search for single sites' forms with the learned potential PET-MAD-S 1.6, which only proposes structures, 2 runs (95 to 96 atoms): 82 to 202 s each on 4 vCPUs (AMD EPYC, Intel Xeon).", "r²SCAN relaxations of one site, in our DFT code, 2 runs (95 to 96 atoms): 39 to 123 s each on 8 vCPUs (AMD EPYC, AMD EPYC 9755)."]}